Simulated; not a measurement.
{"formula": "CdZn4Te5", "space_group": "P3m1", "property": "barrier to an ion's migration", "of": {"ion": "Zn", "charge": 2, "mechanism": "interstitial", "path": "the easiest"}, "method": {"name": "r²SCAN+rVV10 in a supercell, on paths from nudged elastic bands in the learned potential PET-MAD", "program": "The DFT code, with UPET 0.3.1 and ASE 3.30 for the paths", "known_error": "For insulators' own interstitials we have compared only four barriers with measurements, and plain r²SCAN was 0.2 to 0.4 eV too low for F in three fluorites, and 0.06 for Ag in AgBr."}, "notes": ["The values leave out spin–orbit coupling.", "The remaining notes are on the crystal's structure and ground state.", "The gap in r²SCAN+rVV10 is typically 20 to 30% too narrow, by our tests.", "With spin–orbit coupling a gap in r²SCAN+rVV10 is usually too narrow, so it needn't be nearer the real one than the gap without."], "caution": "The crystal's structure or ground state is in some doubt; see the notes after the results.", "structure": {"cell": {"a": 4.34, "c": 35.983}, "sites": [["Cd", "1a", 0, 0, 0], ["Cd", "1a", 0, 0, 0.2073], ["Zn", "1a", 0, 0, 0.4069], ["Zn", "1a", 0, 0, 0.602], ["Zn", "1a", 0, 0, 0.7971], ["Zn", "1b", "1/3", "2/3", 0.1017], ["Zn", "1b", "1/3", "2/3", 0.3093], ["Zn", "1b", "1/3", "2/3", 0.5044], ["Zn", "1b", "1/3", "2/3", 0.6995], ["Zn", "1b", "1/3", "2/3", 0.8944], ["Te", "1a", 0, 0, 0.0779], ["Te", "1a", 0, 0, 0.2852], ["Te", "1a", 0, 0, 0.4802], ["Te", "1a", 0, 0, 0.6754], ["Te", "1a", 0, 0, 0.8705], ["Te", "1b", "1/3", "2/3", 0.1748], ["Te", "1b", "1/3", "2/3", 0.3827], ["Te", "1b", "1/3", "2/3", 0.5778], ["Te", "1b", "1/3", "2/3", 0.7729], ["Te", "1b", "1/3", "2/3", 0.9675]], "relaxed_in": "r²SCAN+rVV10", "starting_structure": "a calculated one from the Alexandria database"}, "values": {"barrier_eV": null}, "ground_state": {"method": "r²SCAN+rVV10", "program": "dft", "energy_above_hull_meV_per_atom": 18, "magnetic_order": "none"}, "notes_on_the_results": {"notes": ["No barrier is given, since with the charge of Zn as a simple ion, the supercell of one of the interstitial's forms has no gap left, so either that isn't its charge or the supercell is too small.", "The search ran in the learned potential PET-MAD, in a supercell of 80 atoms that repeats every 8.7 Å, with the crystal's lattice held. The interstitial is made by adding Zn²⁺, against a uniform background charge.", "As the potential relaxes it in this supercell, without DFT, the interstitial can rest in several forms. Form A is at (0.67, 0.33, 0.93), with 6 Te at 2.90 to 3.33 Å, 3 Cd at 3.65 Å and 3 Zn at 2.80 to 2.84 Å. Form B, which is 0.06 eV higher, is at (0.67, 0.33, 0.14), with 6 Te at 2.90 to 3.34 Å, 3 Cd at 3.65 Å and 3 Zn at 2.79 to 2.83 Å. Form C, which is 0.07 eV higher, is at (0.67, 0.33, 0.03), with 3 Cd at 2.83 Å and 6 Te at 3.02 to 3.51 Å. Form D, which is 0.11 eV higher, is at (0.67, 0.33, 0.24), with 3 Cd at 2.83 Å and 5 Te at 3.01 to 3.52 Å. Form F, which is 0.15 eV higher, is at (0.67, 0.33, 0.73), with 6 Te at 2.97 to 3.25 Å and 3 Zn at 2.76 Å. Form E is 0.14 eV higher, G is 0.15 eV higher and H is 0.17 eV higher. In r²SCAN+rVV10, form A is the lowest, and form B is 0.13 eV higher, form F is 0.31 eV higher, form E is 0.31 eV higher, form G is 0.32 eV higher, form H is 0.34 eV higher, form C is 0.41 eV higher and form D is 0.50 eV higher.", "Energies are counted from the interstitial's lowest form, and the potential's values, in the same supercell, are in brackets. Those values, all of the potential's other figures below and the lengths of the hops come from structures that the potential relaxed and DFT didn't. The interstitial's hop calculated in r²SCAN+rVV10 is one from form A to form A, of 4.34 Å along a, with its saddle at 0.09 eV (0.41).", "DFT's steps broke off before they had settled the saddle at 0.09 eV, so that energy is only the last step's, and is no result. The potential's own energies, on structures that it relaxed and DFT didn't, give 0.41 eV in this supercell. Taken as they stand, DFT's give a path in the ab plane at 0.09 eV. That figure comes from a run that broke down, so it is no result.", "In the supercell the potential has 0.41 eV for the saddle that limits its own easiest path, and on the same structures, with no atom moved, a second potential, PET-OMat, has 0.80 eV.", "The remaining notes are on the crystal's structure and ground state.", "The ground state's band edges weren't searched for again with spin–orbit coupling, so its gap with that may be too wide."]}, "run_times": {"this_property": ["The learned potential PET-MAD, relaxations and nudged elastic bands for an interstitial's hops, then single points of the smaller cell in PET-OMat (81 atoms, at least 19 paths, minima and saddles relaxed again with 321 atoms): 2.3 h on 16 vCPUs (AMD EPYC).", "The learned potential PET-MAD, finite-difference Hessian to precondition DFT's steps, 9 runs (81 atoms): 66 to 86 s each on 4 vCPUs (AMD EPYC), summing to 12 min.", "r²SCAN+rVV10 single point, 27 runs (81 atoms, 1 k-point, charged cell): 15 to 60 s each on 16 vCPUs, summing to 16 min.", "Together these used 43 vCPU-hours."]}}